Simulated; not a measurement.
{"formula": "YPd2Au", "space_group": "P4/mmm", "property": "Bader charges", "method": {"name": "r²SCAN, with Bader's analysis of the density", "program": "our DFT code", "known_error": "In our tests on over 100 crystals, our DFT code's and VASP's mean charges of an element differed by 0.01 e in the median, and by about 0.3 e at most, in perchlorates, where our DFT code's match a calculation with all the electrons."}, "notes": ["A Bader charge is not an oxidation state: in a salt it's usually smaller, and in an alloy it also counts how the atoms share the space.", "Our own script averages the atoms' charges, and gives any maximum of the density on a bond between two like atoms of a non-metal or metalloid to those atoms.", "Electrons between the atoms, as in an electride, count as an atom's unless the density has a maximum there.", "The values leave out spin–orbit coupling."], "structure": {"cell": {"a": 4.21, "c": 4.018}, "sites": [["Y", "1a", 0, 0, 0], ["Pd", "2e", 0, 0.5, 0.5], ["Au", "1c", 0.5, 0.5, 0]], "relaxed_in": "r²SCAN", "starting_structure": "a calculated one from the Alexandria database"}, "values": {"mean_charges_e": {"Y": 1.78, "Pd": -0.51, "Au": -0.75}, "mean_basin_volumes_Å3": {"Y": 13.2, "Pd": 18.5, "Au": 21.1}}, "ground_state": {"method": "r²SCAN", "program": "our DFT code", "energy_above_hull_meV_per_atom": 10, "magnetic_order": "none"}, "run_times": {"this_property": ["Our DFT code, r²SCAN single point with Bader charges (4 atoms, 2,816 k-points): 14 s on 4 vCPUs (AMD EPYC)."]}}